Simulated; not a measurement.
{"formula": "FeTe2O5Br", "space_group": "P2_1/c", "property": "relaxed structure and ground state", "method": {"name": "PBE0", "program": "dft", "in_general": "The crystal is relaxed with density functional theory in a plane-wave PAW code, using PBE0, a hybrid functional with a quarter of exact exchange, with spin. DFT starts from a learned potential's guess (PET-MAD or PET-OMat) where that lies near the starting structure, and from the starting structure too where the guess goes far. A few collinear magnetic orders are tried wherever a moment survives, and the relaxation keeps the starting symmetry unless such an order lowers it. All this is at 0 K, for perfectly ordered crystals, without zero-point energy, spin–orbit coupling, a Hubbard U or long-range dispersion forces. Here r²SCAN relaxes each crystal first and searches its magnetic orders. PBE0 then relaxes it again on a coarser k-mesh, and its energy is corrected to the usual mesh by the change that r²SCAN shows between the two. In HSE06, where we tested it, that leaves an error of about 2 meV per atom in an insulator, and up to 20 in a metal. Where both functionals give a crystal no moments and a gap of over 0.15 eV, and r²SCAN shows that the coarser mesh displaces its structure, that is corrected in the same way."}, "structure": {"cell": {"a": 13.573, "b": 6.622, "c": 14.502, "beta": 108.23}, "sites": [["Fe", "4e", 0.0604, 0.2026, 0.1451], ["Fe", "4e", 0.1166, 0.0025, 0.4763], ["Te", "4e", 0.1087, 0.6869, 0.2113], ["Te", "4e", 0.1928, 0.5161, 0.5194], ["Te", "4e", 0.2749, 0.2143, 0.3593], ["Te", "4e", 0.3603, 0.0306, 0.6351], ["Br", "4e", 0.38, 0.633, 0.7769], ["Br", "4e", 0.4329, 0.7188, 0.0429], ["O", "4e", 0.0068, 0.2359, 0.2506], ["O", "4e", 0.0357, 0.512, 0.1042], ["O", "4e", 0.0877, 0.7025, 0.451], ["O", "4e", 0.096, 0.5784, 0.6365], ["O", "4e", 0.111, 0.2144, 0.0216], ["O", "4e", 0.1853, 0.0206, 0.3814], ["O", "4e", 0.2033, 0.2286, 0.7285], ["O", "4e", 0.2056, 0.0528, 0.8942], ["O", "4e", 0.2275, 0.5867, 0.0905], ["O", "4e", 0.3322, 0.2349, 0.5447]], "relaxed_in": "PBE0", "starting_structure": "a measured one from the Crystallography Open Database", "before_relaxation": {"space_group": "P2_1/c", "cell": {"a": 13.396, "b": 6.597, "c": 14.29, "beta": 108.12}, "sites": [["Fe", "4e", 0.0621, 0.2052, 0.1437], ["Fe", "4e", 0.1178, 0.0015, 0.4757], ["Te", "4e", 0.1083, 0.6904, 0.2137], ["Te", "4e", 0.197, 0.5167, 0.5191], ["Te", "4e", 0.2802, 0.2119, 0.3582], ["Te", "4e", 0.3624, 0.0342, 0.6384], ["Br", "4e", 0.3824, 0.6451, 0.7782], ["Br", "4e", 0.4348, 0.7174, 0.0434], ["O", "4e", 0.0119, 0.2437, 0.2538], ["O", "4e", 0.037, 0.5127, 0.1031], ["O", "4e", 0.089, 0.7015, 0.4479], ["O", "4e", 0.0973, 0.5774, 0.6362], ["O", "4e", 0.111, 0.2134, 0.0186], ["O", "4e", 0.1872, 0.0172, 0.3778], ["O", "4e", 0.2097, 0.2294, 0.7245], ["O", "4e", 0.2108, 0.0527, 0.8921], ["O", "4e", 0.2281, 0.5882, 0.0908], ["O", "4e", 0.3348, 0.2381, 0.545]]}}, "values": {"volume_Å3_per_atom": 17.2, "density_g_per_cm3": 5.05, "formation_energy_eV_per_atom": -1.108, "band_gap_eV": 3.58, "least_direct_gap_eV": 3.58, "magnetic_order": "ferrimagnetic", "net_spin_moment_μB_per_formula_unit": 0.0, "largest_atomic_spin_moment_μB": 3.97}, "measured": ["Measured at 291 K: a = 13.396 Å, b = 6.597 Å, c = 14.290 Å and β = 108.12° (Becker et al., Journal of the American Chemical Society, 2006; COD 4101394). The relaxed volume is 3.1% larger. In the measured cell, the relaxed fractional coordinates put every atom within 0.12 Å of its measured place."], "notes_on_the_results": {"notes": ["Relaxed FeTe₂O₅Br: space group P2_1/c, 72 atoms in the primitive cell, 17.20 Å³ per atom, 5.05 g/cm³", "Neighbours: Fe1 has 6 O at 1.90 to 2.13 Å [FeO₆ octahedron, uneven bonds, angles 77 to 109°]. Fe2 has 6 O (5 at 1.89 to 2.04 and 1 at 2.43 Å) [FeO₆ octahedron, uneven bonds, angles 73 to 105°]. Te1 has 3 O (1 at 1.85, 1 at 1.87 and 1 at 1.94 Å) [TeO₃ trigonal pyramid]. Te2 has 4 O (3 at 1.89 to 1.93 and 1 at 2.49 Å) [TeO₃ trigonal pyramid]. Te3 has 3 O (1 at 1.86, 1 at 1.88 and 1 at 1.95 Å) and 1 Br at 3.13 Å [TeO₃ trigonal pyramid]. Te4 has 2 O at 1.84 and 1.88 Å (96° apart) and 2 Br at 2.51 and 3.30 Å [TeO₂Br trigonal pyramid]. Br1 has 2 Te at 3.13 and 3.30 Å (150° apart). Br2 has 1 Te at 2.51 Å. O1, O6, O7 and O9 have 1 Te at 1.85 to 1.88 Å and 1 Fe at 1.89 to 1.99 Å (Te–O–Fe 125 to 143°). O2 has 1 Te at 1.94 Å and 3 Fe (1 at 2.03, 1 at 2.13 and 1 at 2.43 Å). O3 and O5 have 1 Te at 1.89 to 1.91 Å and 2 Fe at 2.00 to 2.11 Å. O4 has 2 Te at 1.87 and 2.49 Å and 1 Fe at 1.94 Å. O8 has 2 Te at 1.93 and 1.95 Å (128° apart). O10 has 1 Te at 1.84 Å. The shortest Fe–Fe distance is 3.19 Å.", "The strongest bonds, judged by their lengths, form layers, and the shortest contact between those is Te–Br at 3.42 Å.", "Formation energy: −1.108 eV per atom, from ferromagnetic bcc Fe (space group Im-3m), trigonal Te (space group P3_121), solid Br₂ (space group Cmce) and O₂ molecules.", "Magnetism: undecided, since a doubled cell would be over our limit of 80 atoms, and so no order that alternates from cell to cell was tried. The results here are for the lowest order that was found without doubling the cell, which is ferrimagnetic, with no net moment. That doubt is from r²SCAN's search. Its opposed Fe moments are equal, as in an antiferromagnet, and it counts as ferrimagnetic only because no symmetry relates their sites. Spins are opposed in all of the Fe1–Fe2 pairs at 3.19 Å and in all at 3.40 Å. The moments within atomic spheres, whose radii are about 0.4 of each atom's shortest bond and so grow with it, are Fe1 3.97, Fe2 −3.94, O1 0.12, O4 0.10, O6 −0.14, O7 0.08, O9 −0.10 μB. r²SCAN searched the magnetic orders from 45 collinear starts, and its best with opposed spins was then relaxed in PBE0, as were parallel spins. In PBE0 it lies 11.8 meV per Fe below them. In r²SCAN itself, the best order with opposed spins lies 25 meV per Fe below parallel spins.", "r²SCAN had relaxed the crystal to 17.07 Å³ per atom.", "Band gap (PBE0): 3.58 eV, direct, at a point near k = (0, 0.17, 0). Both edges belong to the spin of the positive moments. The conduction bands are as low at Γ, to within 0.01 eV. On this structure r²SCAN's gap is 1.60 eV, from a point near k = (0, 0.26, 0) to the zone-boundary point k = (0.5, 0, 0), and its least direct gap within one spin is 1.64 eV. Here k is in the reciprocal axes of the conventional cell."]}, "run_times": {"this_calculation": ["The learned potential PET-OMat, first guess at the structure, which DFT may not use (72 atoms): 17 s on 4 vCPUs (AMD EPYC).", "r²SCAN single point, 48 runs (72 atoms): from 11 s (9 k-points, light settings) to 2.7 min (36 k-points, spin-polarised) on 16 vCPUs, summing to 37 min.", "r²SCAN single point, 2 runs (72 atoms, 2 k-points, spin-polarised): 59 s each on 4 vCPUs (AMD EPYC).", "r²SCAN relaxation, 6 runs (72 atoms, spin-polarised): from 92 s (36 k-points, 2 steps) to 5.3 min (12 k-points, 11 steps) on 16 vCPUs, summing to 17 min.", "PBE0 single point, 2 runs (72 atoms, 2 k-points, spin-polarised): 67 s each on 32 vCPUs (AMD EPYC).", "PBEsol+U single point, 2 runs (72 atoms, 4 k-points, spin-polarised): 13 to 18 s each on 16 vCPUs (AMD EPYC).", "PBE0 single point, 2 runs (72 atoms, 2 k-points, spin-polarised): 9.9 to 11 min each on 32 vCPUs (AMD EPYC).", "PBE0 relaxation, 2 runs (72 atoms, 2 k-points, spin-polarised): 4.1 min (8 steps) and 4.3 min (9 steps) on 32 vCPUs (Intel Xeon).", "r²SCAN single point with band energies, 3 runs (72 atoms, 36 k-points, spin-polarised): from 1.9 min (bands at 39 k-points) to 3.0 min (bands at 36 k-points) on 16 vCPUs, summing to 7.0 min.", "PBE0 single point with band energies (72 atoms, 4 k-points, bands at 3 k-points, spin-polarised): 2.8 min on 32 vCPUs (AMD EPYC).", "Together these used 35 vCPU-hours."]}}